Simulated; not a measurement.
{"formula": "Li5Co2MnO8", "space_group": "P1", "property": "refractive index and optical absorption", "method": {"name": "r²SCAN+U by independent particles, moved to HSE06's gap, without excitons, local fields, phonons or spin–orbit coupling", "program": "dft", "known_error": "We have no test on magnets, and in our tests on 54 other crystals with direct gaps over 1.2 eV, it missed the refractive index measured below the gap by 3% on average."}, "notes": ["In a magnet one shift for all transitions is crude, and those within an ion's own shell, which colour many such crystals, are missing.", "The onsets share the error of HSE06's gap. In our tests on 44 magnetic insulators of 3d metals, HSE06 missed the measured gap, mostly an edge of absorption, by 0.7 eV on average, and was usually too wide.", "The remaining notes are on the crystal's structure and ground state.", "In our tests on oxides, the gap in r²SCAN with a U missed measured ones by 0.5 eV on average, and was about as often too wide as too narrow.", "r²SCAN+U can choose the wrong magnetic order, or give one to a crystal that really has none."], "structure": {"cell": {"a": 4.876, "b": 4.956, "c": 5.63, "alpha": 73.25, "beta": 89.95, "gamma": 80.88}, "sites": [["Li", "1a", 0, 0, 0], ["Li", "1a", 0.0041, -0.0011, 0.5065], ["Li", "1a", 0.5185, 0.9973, 0.744], ["Li", "1a", 0.5196, 0.9854, 0.2629], ["Li", "1a", 0.7606, 0.4951, 0.625], ["Co", "1a", 0.2601, 0.4943, 0.3794], ["Co", "1a", 0.7601, 0.495, 0.1319], ["Mn", "1a", 0.2605, 0.4956, 0.871], ["O", "1a", 0.1257, 0.2748, 0.183], ["O", "1a", 0.1557, 0.2656, 0.6911], ["O", "1a", 0.3643, 0.7252, 0.5731], ["O", "1a", 0.3949, 0.7147, 0.0731], ["O", "1a", 0.6211, 0.2756, 0.9502], ["O", "1a", 0.6263, 0.2722, 0.4177], ["O", "1a", 0.8958, 0.714, 0.3056], ["O", "1a", 0.8975, 0.7179, 0.8384]], "relaxed_in": "r²SCAN+U (U = 2.3 eV on Co and 1.7 eV on Mn)", "starting_structure": "a calculated one from the Alexandria database"}, "values": {"refractive_index_at_long_wavelengths": 2.33, "electronic_permittivity": 5.42, "refractive_index_at_589_nm": 2.49, "refractive_index_at_589_nm_by_polarisation": {"at 31° from b": 2.28, "at 45° from a": 2.57, "at 43° from c": 2.6}, "birefringence_at_long_wavelengths": 0.238, "birefringence_at_589_nm": 0.311, "abbe_number": 9.2, "onset_of_direct_absorption_at_1_per_μm_eV": 2.79, "onset_above_band_gap_eV": 0.02, "onset_of_direct_absorption_at_10_per_μm_eV": 3.24, "direct_absorption_at_589_nm_per_μm": 0, "efficiency_of_an_ideal_solar_cell_0.5_μm_thick_by_direct_absorption_percent": 7.1}, "ground_state": {"method": "r²SCAN+U", "program": "dft", "energy_above_hull_meV_per_atom": 10, "magnetic_order": "antiferromagnetic"}, "notes_on_the_results": {"notes": ["Every transition is moved up by 1.13 eV, which makes the least direct gap 2.78 eV, as in HSE06. That is also its band gap, to within 0.02 eV.", "The transition across r²SCAN+U's least direct gap is forbidden or nearly so: its Kane energy 2|p|²/m is under 0.01 eV. The first transition at that point whose mean Kane energy is 1 eV or more lies 3.03 eV higher.", "Some polarisation reaches 1 per μm at 2.78 eV, and at 3.13 eV all of them do, a spread of 0.36 eV. The first polarisation lies at 39° from b and the last at 44° from b, 81° apart.", "Up to 10 eV, the mean ε₂, smoothed by 0.1 eV, has a peak of 8.1 at 5.8 eV.", "Sunlight (AM1.5G) offers 3.3 mA/cm² above the band gap of 2.77 eV, of which a film 500 nm thick on a mirror, with no reflection at its front, absorbs 3.1. With only the radiative loss of a perfect absorber with that gap, a film's efficiency would be 7.1%."]}, "run_times": {"this_property": ["HSE06 single point with band energies (32 atoms, 36 k-points, bands at 6 k-points, spin-polarised): 3.2 min on 16 vCPUs (Intel Xeon).", "r²SCAN+U single point with independent-particle optics (32 atoms, 168 k-points, 84-point k-mesh for the optics, 211 bands, k·p interpolation between the k-points, spin-polarised): 4.3 min on 16 vCPUs (Intel Xeon).", "r²SCAN+U single point with independent-particle optics (32 atoms, 168 k-points, 1 k-point for the optics, 71 empty bands, spin-polarised): 5.5 min on 16 vCPUs (Intel Xeon).", "Together these used 3.5 vCPU-hours."]}}